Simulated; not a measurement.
{"step": "CH3C(CH)N* → CH3CCH* + N*", "face": "Mo₃Si(110)", "about": "Part of a network of reactions for the thermal atomic layer deposition of Mo3Si on itself. The slab was cut from the crystal at rev-vdW-DF2's lattice (a = 4.891 Å), and is 6.7 Å thick, with its lowest 44% of atoms held and Si outermost. In rev-vdW-DF2 it had the lowest surface energy of 15 endings of 5 low-index faces that aren't polar, each in its smallest cell, at chemical potentials midway between those of the film's equilibria with its two neighbouring solids. In rev-vdW-DF2's tests of this slab with Cl, CO and an adatom, a finer k-mesh than the energies' moved an energy of adsorption by up to 0.008 eV (0.5%), a wider cell (where the site was the same) by 0.005 eV (0.3%), and more held layers by 0.05 eV (3.1%), where the percentages are of those energies' mean size.", "method": "Plane-wave PAW DFT in our DFT code. rev-vdW-DF2 made the structures and vibrations, from starts that learned potentials proposed, and r²SCAN+rVV10, optB88-vdW and RPBE are single points on those structures. optB88-vdW is close kin to rev-vdW-DF2, so their agreement shows little, and RPBE has no dispersion, so it binds large fragments too weakly. A star marks what is adsorbed. Each fragment is alone in its cell on a clean face, where a film that grows is crowded and rough. Energies are electronic, with no zero-point energy unless they say so. The slab is Mo48Si24, with its lowest 32 atoms held, in a cell of 1.35 nm² by 25 Å, with a dipole correction. Its k-mesh is 2×2 shifted for structures and 3×3 shifted for energies, which are extrapolated from a Gaussian smearing of 0.2 eV. Each energy had a search for lower electronic states. rev-vdW-DF2's also tested for a magnet, and the other methods have spin only where it found one. Wavenumbers are with the slab held still, so by the reduced mass the stretch of a bond to one of its atoms is too low, by up to about half where that atom is much the lighter. Reactants and products are each at their lowest found, and apart, from runs that aren't among those timed here. Atoms count as bonded within 1.22 times the sum of their covalent radii plus 0.1 Å, and hollows of different stacking aren't told apart.", "search": "The learned potential PET-MAD began 18 scans and 40 guesses with the bonds half made, and refined the lowest, which it also tried at 24 other places. Another learned potential climbed from 32 copies of the lowest tops. DFT tried 1 of the lowest paths, and a lower one may exist. Moves between sites and conformers are taken to be faster than the step. One calculator jumped between all these structures, which is the likely cause of any warning on its trajectory's energy.", "known_errors": ["Against 15 barriers of small molecules on Ru, Rh, Ir and NiAl, derived from measurements (three are those of functionals that match molecular beams, one of them RPBE), the mean absolute error was 0.41 eV (46% of the mean size) in rev-vdW-DF2, 0.50 (55%) in r²SCAN+rVV10, 0.35 (39%) in optB88-vdW and 0.16 (18%) in RPBE. On average rev-vdW-DF2 put the 7 from the gas 0.56 eV (77%) too low, the 5 splittings on the surface 0.29 eV (31%) too low and the 3 recombinations 0.28 eV (22%) too high. In rev-vdW-DF2, 29 differences between them of over 0.2 eV (0.87 on average) were 58% off, and 86% had the right sign. So rev-vdW-DF2 missed our pass mark (0.2 eV and 25%, with differences under 50% off and 85% right in sign). RPBE met it. Trends between faces are barely tested. No measured case had a halogen, a precursor or a large ligand, or was on Mo or a silicide.", "A random 162 steps were searched again on PET-MAD alone, about three times as hard and from another seed. In rev-vdW-DF2 its top was over 0.1 eV lower (about 14% of a typical barrier) in 24, and that much higher in 11. Only 10 of the lower ones were converged saddles that lead to the products, and those were at most 0.5 eV lower.", "As a test of the program alone, VASP made r²SCAN+rVV10 single points on the same structures for 1099 steps of smaller fragments without spin. Its barriers differed from our DFT code's by a mean 0.004 eV (0.6% of their mean size), and by at most 0.03."], "outcome": "The top is a saddle that was converged on DFT's forces, with a negative curvature along its mode. DFT relaxations from its two sides gave the structures before and after it. Those could stop at 0.05 eV/Å, so either may be a shelf and no true minimum.", "top_above_the_reactants_eV": {"rev-vdW-DF2": 1.38, "r²SCAN+rVV10": 1.51, "optB88-vdW": 1.35, "RPBE": 1.4, "range": "0.16 eV, 11% of their mean size (0.16 eV without RPBE)"}, "reaction_energy_eV": {"rev-vdW-DF2": 0.8, "r²SCAN+rVV10": 0.94, "optB88-vdW": 0.77, "RPBE": 0.74, "range": "0.20 eV, 25% of their mean size (0.17 eV without RPBE)", "signs": "agree"}, "rates": {"about": "By transition-state theory, at kT/h over the highest in free energy of the top and the two sides, with no tunnelling, diffusion or count of equivalent paths. Where two fragments meet, a constant is per site, and is to be multiplied by both coverages. The adsorbate's atoms vibrate harmonically on a rigid slab, with imaginary modes and those under 50 cm⁻¹ raised to that, which understates the entropy of what is loosely bound.", "°C": [200, 300, 400], "forward": {"rev-vdW-DF2_zero_point_change_to_the_top_eV": -0.1, "rev-vdW-DF2_prefactor_over_the_top_at_300_°C_per_s": "8.9e+12", "log10_rate_constant_per_s": {"rev-vdW-DF2": [-0.8, 1.7, 3.4], "r²SCAN+rVV10": [-2.2, 0.5, 2.4], "optB88-vdW": [-0.5, 1.9, 3.6], "RPBE": [-1.0, 1.5, 3.3], "range": [1.7, 1.4, 1.2], "range_without_RPBE": [1.7, 1.4, 1.2]}}, "backward": {"rev-vdW-DF2_zero_point_change_to_the_top_eV": -0.01, "rev-vdW-DF2_prefactor_over_the_top_at_300_°C_per_s": "3.6e+12", "log10_rate_constant_per_s": {"rev-vdW-DF2": [6.4, 7.5, 8.3], "r²SCAN+rVV10": [6.5, 7.6, 8.3], "optB88-vdW": [6.4, 7.5, 8.3], "RPBE": [5.7, 6.9, 7.8], "range": [0.8, 0.7, 0.5], "range_without_RPBE": [0.1, 0.1, 0.0]}}}, "in_rev-vdW-DF2": {"apart": {"CH3C(CH)N*": "C to 1 Mo and 1 Si; C to 1 Mo; N to 2 Mo and 1 Si", "CH3CCH*": "C to 2 Mo; C to 1 Mo and 1 Si", "N*": "N to 2 Mo and 1 Si"}, "along_the_path": {"before": {"eV_against_the_top_on_the_structures_mesh": -1.06, "parting_C3–N8_Å": 1.38, "bonded": "C to 1 Mo and 1 Si; C to 1 Mo; N to 2 Mo and 1 Si"}, "top": {"eV_against_the_top_on_the_structures_mesh": 0.0, "parting_C3–N8_Å": 2.0, "bonded": "C to 1 Mo and 1 Si; C to 1 Mo; N to 2 Mo and 1 Si"}, "after": {"eV_against_the_top_on_the_structures_mesh": -0.35, "parting_C3–N8_Å": 2.73, "bonded": "C to 1 Mo and 1 Si; C to 2 Mo; N to 2 Mo and 1 Si"}}, "at_the_top": {"bonds_to_the_slab_Å": {"C1–Si(s)": [1.86], "C1–Mo(s)": [2.35], "C3–Mo(s)": [2.1], "N8–Si(s)": [1.8], "N8–Mo(s)": [2.1, 2.21]}, "own_bonds_Å": {"C1–H2": 1.1, "C1–C3": 1.44, "C3–C4": 1.5, "C4–H5": 1.1, "C4–H6": 1.1, "C4–H7": 1.1}, "bader_charge_e": -2.38, "bader_charges_e": {"C1": -0.92, "H2": 0.03, "C3": -0.17, "C4": 0.04, "H5": 0.02, "H6": 0.02, "H7": 0.02, "N8": -1.42}, "work_function_eV": {"clean": 4.7, "with_it": 4.5}, "d_band_centre_of_the_bonded_atoms_when_clean_eV": -0.28, "largest_move_of_a_slab_atom_Å": 0.27, "wavenumbers_cm-1": "310i 152 183 189 272 303 360 422 458 575 648 752 918 961 1019 1141 1230 1336 1405 1423 2918 2949 2975 3017", "structure_Å": "C1 0.00 0.00 1.32; H2 -0.06 -0.60 2.25; C3 0.34 1.39 1.40; C4 0.85 2.01 2.67; H5 1.83 1.56 2.91; H6 0.17 1.79 3.51; H7 0.98 3.09 2.58; N8 -1.20 2.57 0.90; Mo(s) 1.20 -0.85 -0.51; Si(s) -1.29 -0.22 0.00; Mo(s) 0.46 2.21 -0.53; Mo(s) -2.62 1.97 -0.53; Si(s) -1.24 4.16 0.07"}}, "run_times": ["a search for a fragment's poses with the learned potential PET-MAD (80 atoms): 228 s on 16 vCPUs (AMD EPYC).", "a search for a step's saddles with the learned potential PET-MAD (80 atoms): 316 s on 16 vCPUs (AMD EPYC).", "rev-vdW-DF2 search for a saddle and its ends in our DFT code, with the learned potential PET-MAD choosing the steps (80 atoms): 334 s on 16 vCPUs (AMD EPYC).", "rev-vdW-DF2 relaxation of a slab in our DFT code (72 atoms): 31 s on 16 vCPUs (AMD EPYC).", "rev-vdW-DF2 single point on a slab in our DFT code, with a search for lower electronic states, 3 runs (72 to 80 atoms): 15 to 235 s each on 16 vCPUs (AMD EPYC).", "r²SCAN+rVV10 single point on a slab in our DFT code, with a search for lower electronic states, 2 runs (72 to 80 atoms): 108 to 135 s each on 16 vCPUs (AMD EPYC).", "optB88-vdW single point on a slab in our DFT code, with a search for lower electronic states, 2 runs (72 to 80 atoms): 43 to 49 s each on 16 vCPUs (AMD EPYC).", "RPBE single point on a slab in our DFT code, with a search for lower electronic states, 2 runs (72 to 80 atoms): 35 to 39 s each on 16 vCPUs (AMD EPYC).", "searches for saddles and their ends with a learned potential, and not DFT (80 atoms): 20 s on one shared H100.", "rev-vdW-DF2 force constants of an adsorbate by finite differences in our DFT code, 2 runs (80 atoms): 314 to 359 s each on 16 vCPUs (AMD EPYC)."]}